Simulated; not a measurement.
{"formula": "SiO2", "space_group": "P3_221", "property": "point defect", "of": {"defect": "interstitial P"}, "method": {"name": "HSE06 supercell at one k-point, with the atoms relaxed from where r²SCAN left them after a search in PBEsol, and corrected for its size", "program": "VASP 6.6.1, with our DFT code for the band gap and the permittivities, and pydefect 0.10.1 for the correction", "known_error": "This sort of defect wasn't checked systematically, but donors' levels deeper than 0.1 eV were 0.3 eV from measured ones on average, and anion vacancies' 0.5 eV; those tests had no relaxation in the hybrid. This method failed a later check on impurities of many sorts, though it would have passed without the cases in Ge. It missed 11 of 52 measured levels, and we allowed at most a fifth. With each missed one put at a band edge, it was off by 17% of the gap on average, and a guess of mid-gap by 24%. That leaves out 54 more, which it hadn't settled or hadn't been run for. Of the 33 in hosts other than Ge it missed 2, and was off by 9%, against that guess's 24%."}, "notes": ["Charges from +3 to −3 were calculated, in a supercell of 72 atoms whose images lie 9.8 Å apart. There, at one mean-value k-point, away from Γ, VASP relaxed 33 defect structures with PBEsol, and then, with r²SCAN, the best at each charge that the defect held. A relaxation stops, often at its first step in the second functional, once it is predicted to gain under 4 meV more in the first or 8 meV in the second, and that gain is counted. One that runs out of steps may have up to 50 meV left. The size correction (after Kumagai and Oba) uses a static permittivity of 4.4 to 4.6 by axis.", "VASP then relaxed the perfect cell and ten of the defect's structures in HSE06, on the same lattice. The perfect cell's atoms moved by up to 0.02 Å, which gained 0.05 eV, and the defect's structures were given the same moves beforehand. The valence-band top is the perfect cell's highest level, moved by r²SCAN's step from its k-point to the true top. The gap of 7.81 eV is HSE06's by our DFT code on r²SCAN's structure, plus the 0.03 eV by which relaxing widened it at the cell's k-point.", "Each charge's spin was chosen at a k-point that splits degenerate levels, and in PBEsol unless another came close there, so a higher one may be the true one. Only its likeliest places were calculated, so a lower one may have been missed. Only the nearest neighbours are listed, so longer bonds may be left out.", "The remaining notes are on the crystal's structure and ground state.", "The gap in r²SCAN is typically 20 to 30% too narrow, by our tests."], "caution": "Some of these results are doubtful; see the notes after them.", "values": {"stable_charges": null, "transition_levels": null}, "structure": {"cell": {"a": 4.923, "c": 5.418}, "sites": [["Si", "3a", 0.4693, 0, "2/3"], ["O", "6c", 0.1448, 0.7315, 0.5483]], "relaxed_in": "r²SCAN", "starting_structure": "a measured one from the Crystallography Open Database"}, "ground_state": {"method": "r²SCAN", "program": "our DFT code", "energy_above_hull_meV_per_atom": 0, "magnetic_order": "none"}, "notes_on_the_results": {"notes": ["The defect's levels aren't settled, since at a charge of +3 and −3 the whole cell rearranged. Started from the same rearrangement, the perfect supercell gains nothing that matters in PBEsol, so the rearrangement is the defect's own, and reaches too far for this cell. The study goes on without counting those runs of the defect, so none of the numbers below is settled.", "As the Fermi level rises through the gap, the defect's charge goes from +3 to +2, then +1, then 0, then −1, then −3. (+3/+2) lies 1.26 eV above the valence-band top and 6.55 eV below the conduction-band bottom. (+2/+1) lies 2.60 eV above the valence-band top and 5.21 eV below the conduction-band bottom. (+1/0) lies 3.40 eV above the valence-band top and 4.41 eV below the conduction-band bottom. (0/−1) lies 5.20 eV above the valence-band top and 2.61 eV below the conduction-band bottom. (−1/−3) lies 7.53 eV above the valence-band top and 0.28 eV below the conduction-band bottom. It takes more than one electron at once, but there the charge −2 lies 0.06 eV higher, so near that a negative U isn't shown.", "Counting from the valence-band top, the study from r²SCAN's energies, in HSE06's gap of 7.78 eV on r²SCAN's structure, has (+3/+2) at 1.05 eV; (+2/+1) at 2.66 eV; (+1/0) at 3.30 eV; (0/−1) at 5.24 eV; (−1/−2) at 7.44 eV; (−2/−3) at 7.55 eV.", "At a charge of −3, it has 4 Si at 2.23 to 2.56 Å and 2 O at 2.69 Å, and one O atom has moved 1.1 Å away from it. At a charge of −1, it has 1 O at 1.58 Å, and one O atom has moved 1.9 Å off its site. At a charge of 0, with one unpaired electron and 73% of the atoms' spin on one P, it has 1 O at 1.65 Å, and 2 O atoms have moved 0.8 Å away from it. At a charge of +1, it has 2 O at 1.59 to 1.92 Å, and 3 O atoms have moved 0.7 to 0.8 Å off their sites. At a charge of +2, with one unpaired electron and 69% of the atoms' spin on one P, it has 1 O at 1.56 Å, and one Si atom has moved 1.6 Å away from it.", "The defect's own relaxation in HSE06 gained 0.02 eV at +3, 0.03 eV at +2, 0.02 eV at +1, 0.01 eV at 0, 0.03 eV at −1, 0.03 eV at −2 and 0.02 eV at −3.", "At a charge of +1 the defect can capture an electron from the conduction-band bottom, which frees 4.41 eV. Its luminescence isn't settled, since its levels aren't, so these numbers are only for information. The atoms then move, by 5.6 amu^½ Å in mass-weighted distance, and give 3.05 eV to phonons, so the emission peaks at 1.36 eV. Of that relaxation, 0.38 eV is the correction for the cell's size, mostly for the ions' polarisation beyond it. The motion and its forces are only those within the cell. By the forces that set off that motion, the phonons' mean energy is 59 meV, and so the Huang–Rhys factor is 51. That makes the band 1.00 eV wide at half its height in the cold, and 1.11 eV at 300 K. The two states' parabolas cross 0.15 eV up, which is the classical barrier to capture without light. Any error in HSE06's gap passes into these energies.", "At a charge of +3, +1, −1 and −3 at least one starting structure didn't settle, or rearranged the whole cell, and is left out. That near the conduction-band bottom, and at so high a charge, (−1/−3) may not lie in the gap at all, given the error of the correction for the cell's size. The search stops at a charge of +3, though the defect has more electrons to lose. So a level may be missing where the Fermi level is low.", "These further numbers aren't settled. States at a charge of +3 and −3 aren't counted, since the whole cell rearranged before the hybrid's own relaxation. If they are counted, then by HSE06's own states, at +3, +2, +1, 0, −1, −2 and −3, (+3/+2) lies 1.80 eV above the valence-band top, and (−1/−3) lies 0.65 eV below the conduction-band bottom.", "No functional gave this defect settled charges or levels, so there are none to compare. The defect wasn't calculated in DD-RSH-CAM.", "Across a series of dopants between the atoms in this crystal, r²SCAN and HSE06 agree on the trend of the levels that both give as values. Among 7 dopants, 26 pairs of those levels have the same charges and lie at least 5% of the gap apart in some functional, and both put 26 of these pairs in the same order. That leaves out any level that one of them doesn't settle, on which they may agree less. On whether a dopant can turn positive, negative, both or neither anywhere in the gap, they agree for 8 of the 8 whose stable charges both give. DD-RSH-CAM has too few of those levels to be compared."]}, "run_times": {"this_property": ["Our DFT code, r²SCAN single point (9 atoms, 5×5×5 k-mesh): 3 s on 4 vCPUs (AMD EPYC).", "Our DFT code, HSE06 single point with band energies (9 atoms, 4×4×4 k-mesh, bands at 3 k-points): 11 s on 16 vCPUs (AMD EPYC).", "Our DFT code, r²SCAN single point with band energies (9 atoms, 180 k-points, bands at 4 k-points): 4 s on 4 vCPUs (AMD EPYC).", "Our DFT code, r²SCAN DFPT Γ-point phonons, permittivity and Born charges with their ground state (9 atoms, 5×5×5 k-mesh, further k-points of its own for the field's response): 11 s on 16 vCPUs (AMD EPYC).", "pydefect, finite-size charge corrections, 57 runs: 1 to 4 s each on 4 vCPUs (AMD EPYC), summing to 1.9 min.", "Its runs, timed or not, include those on the perfect crystal, and the semilocal search for the defect's structures."]}}